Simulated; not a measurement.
{"material": "amorphous Sb₄₉Te₅₁", "family": "infrared chalcogenide glasses", "design": {"base": "Te", "second": "Sb", "second_percent": 49, "third": null, "third_percent": 0, "fourth": null, "fourth_percent": 0}, "nominal_atomic_percent": {"Sb": 49.0, "Te": 51.0}, "method": "One cell of this glass, which learned potentials quenched from the melt and DFT then relaxed. One cell's values scatter about the glass's. The melts were cooled under a load, which was chosen to bring six trial glasses near their measured densities. So fast a quench leaves more disorder than a real glass has, and the composition may really crystallise or unmix. The cells were relaxed in r²SCAN+rVV10 at one k-point, without spin, first by VASP and then more tightly by our DFT code, which moved this cell's atoms by up to 0.18 Å. The density, the neighbours, the spectrum and HSE06's levels are our DFT code's, of the cells as it left them. The moduli, the formation energy and any dielectric constant are VASP's, of the cells as VASP had left them. A cell counts as relaxed if no force is over 0.15 eV/Å. A learned potential proposes how the ions follow a strain or a field, and directions in which it slides are pinned. That can leave one cell's modulus a fifth too high. The moduli are Voigt's averages, an upper bound. Neighbours are counted within 0.4 Å of the sum of their covalent radii but not across four-membered rings, and their means are over the atoms. The mean bond length averages each kind of bond's median. The formation energy is from the elements' crystals and molecules, whose runs had their own cutoff and k-meshes, with no correction. The electrons' responses are plain r²SCAN's. The spectrum is our DFT code's, of independent electrons on a 2×2×2 mesh, with the empty bands raised by HSE06's shift. Tauc's line is fitted where α is 100,000 to 400,000 per cm. The index is at 1550 nm, from that spectrum alone. The index leaves out the defects' absorption, below the Tauc gap or under 0.25 eV in r²SCAN. A nearly gapless cell's index can be a fifth from the others'. In plain r²SCAN this cell's gap is 0.55 eV at Γ, but 0.34 eV on the spectrum's mesh, so a gap at Γ overstates its band gap.", "check_against_measurements": {"summary": "Against measurements on chalcogenide films and glasses, this method's mean error, and its root-mean-square error in a change, were: density 3% low and 4% (32 cases, and 1 with no value); Young's modulus 14% low and 20% (32 cases); index 7% high and 11% (18 cases); dielectric constant κ 4% high and 24% (8 cases, and 2 with no value); Tauc gap 22% low and 29% (27 cases). Over amorphous materials of all sorts, they were 1% high and 2% for 50 bond lengths, and 1% high and 13% for 53 coordination numbers. Between like materials the Tauc gap did no better than predicting no change. There were too few cases to judge dielectric constant κ. No formation energy or thermal conductivity was compared. The check didn't have our DFT code's relaxation, spectra and levels, so the errors with those are untested.", "properties": {"density": {"bar": "met", "least_change_taken_as_resolved": "10%"}, "Young's modulus": {"bar": "missed, with an error in a change of 20%, against a bar of 13% and 44% for predicting no change", "least_change_taken_as_resolved": "22%"}, "refractive index": {"bar": "missed, with an error in a change of 11%, against a bar of 3.5% and 22% for predicting no change", "least_change_taken_as_resolved": "13%"}, "mean bond length": {"bar": "missed, with an error in a change of 2.7% among films, against a bar of 2% and 22% for predicting no change", "least_change_taken_as_resolved": "4%"}, "mean coordination number": {"bar": "missed, with an error in a change of 13% (15% among films), against a bar of 10% and 69% for predicting no change", "least_change_taken_as_resolved": "17%"}}, "failed": {"Tauc gap, between like materials": "an error in a change of 29%, against a bar of 9% and 24% for predicting no change"}}, "atoms_in_the_cell": {"Sb": 48, "Te": 50}, "density_g_per_cm3": 5.904, "youngs_modulus_gpa": null, "mean_coordination": 2.653, "mean_bond_length_angstrom": 2.894, "formation_energy_ev_per_atom": 0.023, "refractive_index": 5.198, "tauc_gap_ev": 0.666, "bulk_modulus_gpa": null, "shear_modulus_gpa": null, "hse06_gap_between_levels_at_gamma_ev": 0.766, "failures": ["It gave no response to a field. As VASP had left it, its electrons didn't converge along every axis, and its response is left out."], "structure_from_the_learned_potential": {"cubic_cell_side_angstrom": 14.818, "positions_angstrom": {"Sb": [[1.984, 1.484, 9.572], [0.498, 10.12, 10.394], [13.108, 3.726, 5.669], [10.792, 3.878, 13.079], [9.059, 11.845, 8.254], [6.471, 11.434, 3.812], [14.465, 1.755, 13.038], [0.843, 5.716, 2.507], [13.026, 13.988, 5.678], [7.296, 9.138, 7.074], [0.677, 14.362, 4.134], [4.131, 10.99, 12.523], [8.653, 11.476, 12.839], [4.706, 13.6, 4.514], [2.21, 2.737, 0.244], [4.47, 8.6, 14.15], [12.321, 9.655, 7.531], [9.525, 3.595, 9.138], [8.36, 1.461, 4.907], [7.602, 7.956, 0.166], [14.211, 3.362, 9.304], [12.464, 3.588, 1.925], [2.824, 4.533, 11.8], [4.134, 7.794, 3.104], [2.643, 12.902, 7.808], [9.75, 5.272, 2.818], [3.144, 1.668, 2.768], [6.846, 5.6, 11.267], [3.647, 6.952, 7.261], [8.167, 2.709, 13.715], [0.345, 12.523, 12.796], [5.536, 9.68, 10.364], [5.996, 0.72, 0.393], [13.38, 9.587, 0.296], [0.904, 4.047, 6.931], [12.53, 12.052, 13.909], [9.164, 0.005, 10.923], [13.074, 10.532, 3.916], [1.847, 9.821, 14.766], [6.229, 0.322, 8.343], [1.001, 8.127, 12.495], [11.122, 8.799, 1.952], [10.978, 7.444, 6.235], [10.81, 11.78, 5.225], [6.551, 4.842, 5.192], [10.511, 13.14, 2.585], [0.015, 10.242, 6.236], [13.811, 7.835, 9.241]], "Te": [[0.158, 5.292, 11.239], [9.197, 9.303, 4.781], [13.787, 5.566, 0.388], [3.737, 3.774, 9.243], [9.708, 5.817, 10.938], [4.236, 1.869, 13.292], [2.89, 10.033, 8.83], [12.644, 1.358, 7.376], [12.615, 6.713, 4.052], [0.612, 6.972, 6.993], [11.884, 10.588, 11.451], [11.293, 2.105, 10.831], [9.041, 10.535, 0.893], [4.198, 9.197, 5.579], [1.302, 8.628, 2.552], [7.711, 13.786, 2.818], [3.868, 7.301, 11.446], [3.859, 13.979, 1.56], [7.161, 6.731, 3.122], [9.423, 14.399, 13.647], [10.174, 6.668, 0.114], [8.993, 0.39, 7.519], [13.989, 12.612, 2.198], [11.348, 0.739, 3.814], [9.028, 2.719, 1.707], [12.827, 8.082, 12.775], [3.092, 5.433, 0.795], [5.641, 12.605, 7.142], [11.198, 13.035, 9.753], [3.471, 5.3, 4.942], [7.197, 12.405, 10.35], [2.051, 0.946, 6.759], [9.424, 4.066, 5.587], [6.147, 12.497, 13.775], [6.779, 6.358, 7.63], [2.284, 12.059, 4.683], [4.748, 10.408, 1.789], [7.832, 8.678, 12.187], [0.824, 14.662, 14.71], [5.665, 1.934, 6.078], [5.754, 2.741, 2.394], [12.098, 1.609, 14.691], [13.906, 14.5, 11.133], [14.476, 12.467, 8.008], [9.336, 9.091, 9.063], [7.153, 2.675, 10.753], [12.119, 5.058, 8.183], [14.815, 2.689, 3.209], [6.57, 5.169, 14.025], [3.357, 13.981, 10.44]]}}, "structure_relaxed_by_dft": {"cubic_cell_side_angstrom": 15.093, "positions_angstrom": {"Sb": [[1.815, 1.651, 10.277], [0.426, 9.975, 10.984], [13.37, 3.66, 5.716], [11.05, 4.141, 13.031], [9.057, 12.375, 8.272], [6.712, 11.578, 3.954], [14.651, 1.969, 13.651], [0.886, 5.87, 2.515], [13.255, 14.382, 5.443], [7.621, 9.269, 6.685], [0.918, 15.047, 4.405], [4.288, 11.507, 13.176], [9.189, 11.651, 12.912], [4.974, 13.733, 4.828], [2.485, 2.755, 0.518], [4.741, 9.177, 14.838], [12.726, 9.586, 7.67], [9.601, 3.632, 9.203], [8.025, 1.452, 5.022], [7.888, 8.164, 14.997], [14.307, 3.424, 9.439], [12.6, 3.97, 2.136], [2.627, 3.964, 11.917], [4.222, 7.823, 3.392], [2.422, 13.278, 8.001], [9.948, 5.258, 2.423], [3.427, 1.619, 3.015], [6.991, 5.879, 11.287], [3.61, 6.995, 7.398], [8.445, 2.954, 13.667], [0.332, 13.065, 13.325], [5.14, 9.919, 10.88], [6.288, 0.562, 0.526], [13.7, 9.281, 14.725], [0.83, 4.042, 7.128], [13.009, 12.1, 14.678], [9.363, 0.003, 11.182], [13.34, 10.495, 3.902], [1.995, 9.989, 0.074], [6.236, 0.46, 8.596], [1.361, 8.088, 13.018], [11.636, 8.691, 1.625], [11.317, 7.436, 6.326], [11.259, 11.92, 5.34], [6.706, 5.1, 5.132], [10.797, 13.133, 2.674], [0.038, 10.313, 6.236], [14.11, 7.795, 9.597]], "Te": [[0.108, 5.278, 11.439], [9.739, 9.287, 4.681], [13.992, 5.729, 0.442], [3.62, 3.695, 9.313], [9.784, 6.011, 10.832], [4.501, 1.915, 13.84], [2.663, 10.235, 9.299], [12.78, 1.258, 7.379], [13.012, 6.583, 4.254], [0.644, 6.945, 7.26], [11.729, 11.108, 11.4], [11.405, 2.183, 10.955], [9.554, 10.485, 0.807], [4.024, 9.299, 5.824], [1.17, 8.762, 2.503], [8.007, 13.732, 2.738], [3.949, 7.555, 12.006], [4.139, 14.279, 1.704], [7.069, 7.073, 3.171], [10.188, 14.268, 13.717], [10.372, 6.686, 14.972], [8.963, 0.574, 7.733], [14.294, 12.549, 2.179], [11.492, 0.629, 3.574], [9.072, 2.774, 1.398], [12.365, 8.402, 12.431], [3.206, 5.519, 0.926], [5.691, 12.888, 7.498], [11.314, 13.515, 9.727], [3.463, 5.428, 5.054], [7.488, 12.699, 10.651], [1.921, 0.859, 6.863], [9.416, 3.943, 5.264], [6.532, 12.911, 14.044], [7.212, 6.602, 7.541], [2.474, 12.438, 4.899], [4.659, 10.715, 2.205], [7.821, 8.857, 12.264], [0.664, 15.087, 0.222], [5.615, 2.138, 6.418], [6.089, 2.662, 2.623], [12.082, 2.06, 14.974], [14.093, 15.007, 11.727], [14.626, 12.579, 7.881], [9.331, 9.554, 8.906], [7.151, 3.005, 10.706], [12.293, 5.063, 8.266], [0.168, 2.792, 3.477], [6.835, 5.266, 14.071], [3.256, 14.407, 10.68]]}}, "structure_as_vasp_had_left_it": {"cubic_cell_side_angstrom": 15.096, "positions_angstrom": {"Sb": [[1.789, 1.656, 10.262], [0.434, 9.986, 10.955], [13.345, 3.676, 5.712], [11.011, 4.166, 13.04], [9.097, 12.353, 8.283], [6.743, 11.574, 3.94], [14.662, 1.946, 13.615], [0.86, 5.878, 2.54], [13.26, 14.438, 5.402], [7.61, 9.291, 6.761], [0.976, 15.07, 4.377], [4.264, 11.496, 13.154], [9.194, 11.628, 12.943], [5.009, 13.738, 4.825], [2.462, 2.738, 0.544], [4.763, 9.16, 14.812], [12.723, 9.644, 7.644], [9.575, 3.611, 9.214], [7.995, 1.426, 5.053], [7.936, 8.152, 15.048], [14.271, 3.447, 9.447], [12.649, 3.815, 2.062], [2.584, 3.975, 11.928], [4.249, 7.777, 3.355], [2.433, 13.287, 7.994], [10.027, 5.198, 2.485], [3.443, 1.575, 3.027], [6.991, 5.906, 11.324], [3.632, 7.01, 7.386], [8.413, 2.947, 13.673], [0.351, 13.021, 13.259], [5.15, 9.915, 10.859], [6.279, 0.531, 0.499], [13.738, 9.255, 14.836], [0.81, 4.058, 7.129], [13.035, 12.077, 14.658], [9.36, 15.069, 11.196], [13.324, 10.588, 3.888], [2.018, 10.002, 0.068], [6.218, 0.435, 8.644], [1.354, 8.1, 13.006], [11.647, 8.754, 1.765], [11.279, 7.506, 6.306], [11.275, 12.059, 5.323], [6.704, 5.068, 5.151], [10.806, 13.206, 2.623], [0.044, 10.339, 6.201], [14.106, 7.817, 9.549]], "Te": [[0.076, 5.32, 11.432], [9.669, 9.325, 4.703], [14.013, 5.677, 0.428], [3.595, 3.72, 9.322], [9.794, 6.0, 10.854], [4.49, 1.947, 13.852], [2.681, 10.237, 9.266], [12.75, 1.294, 7.364], [12.893, 6.66, 4.159], [0.631, 6.971, 7.234], [11.764, 11.067, 11.476], [11.39, 2.18, 10.979], [9.564, 10.525, 0.781], [4.073, 9.292, 5.777], [1.199, 8.774, 2.513], [8.001, 13.765, 2.726], [3.946, 7.549, 11.988], [4.134, 14.246, 1.693], [7.098, 6.983, 3.137], [10.179, 14.247, 13.748], [10.433, 6.686, 15.071], [8.95, 0.546, 7.771], [14.312, 12.62, 2.155], [11.476, 0.705, 3.568], [9.056, 2.737, 1.416], [12.407, 8.402, 12.515], [3.18, 5.507, 0.94], [5.694, 12.879, 7.498], [11.334, 13.499, 9.756], [3.455, 5.42, 5.051], [7.488, 12.677, 10.636], [1.895, 0.878, 6.876], [9.401, 3.91, 5.327], [6.507, 12.944, 13.974], [7.168, 6.603, 7.572], [2.499, 12.452, 4.902], [4.688, 10.695, 2.191], [7.828, 8.846, 12.296], [0.736, 15.061, 0.136], [5.587, 2.122, 6.46], [6.118, 2.637, 2.629], [12.074, 1.988, 14.922], [14.089, 14.982, 11.692], [14.63, 12.603, 7.855], [9.395, 9.52, 8.938], [7.127, 3.009, 10.733], [12.264, 5.078, 8.252], [0.201, 2.816, 3.514], [6.84, 5.283, 14.111], [3.261, 14.43, 10.686]]}}, "electronic_dielectric_constant": null, "notes_on_the_results": {"why_null": "Values of youngs_modulus_gpa, bulk_modulus_gpa and shear_modulus_gpa that aren't known to be sound are left out."}, "run_times": ["melt and quench on a learned NEP in LAMMPS, and an anneal on PET-MAD-S 1.6, 6 runs (98 to 102 atoms): 730 to 1,007 s each on 4 vCPUs (Intel Xeon).", "r²SCAN+rVV10 relaxation in our DFT code, 6 runs (98 to 102 atoms): 75 to 240 s each on 8 vCPUs (AMD EPYC, Intel Xeon).", "r²SCAN optical spectrum and HSE06 levels in our DFT code, 6 runs (98 to 102 atoms): 126 to 268 s each on 16 vCPUs (AMD EPYC, Intel Xeon)."]}